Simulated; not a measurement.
{"material": "amorphous Zn₆₂Al₃₈ oxide", "nominal_atomic_percent": {"Al": 17.35, "O": 54.34, "Zn": 28.31}, "how_its_cells_were_made": "The learned potential PET-MAD-S 1.6 cooled 6 melts of about 102 atoms (starting temperature 3000 to 3200 K) at 66 to 71 K/ps, with its pressure corrected to DFT's, to 45% of their starting temperature, and then to 300 K in a few ps. VASP, in r²SCAN+rVV10 without spin, then relaxed each glass's atoms and volume at 0 K. Springs kept the hot anions from pairing. So fast a quench leaves more disorder than a real glass has, and the composition may really crystallise or unmix.", "cell": "Number 5 of 6. One cell's values scatter about the glass's.", "atoms_in_the_cell": {"Al": 16, "O": 52, "Zn": 28}, "structure": {"method": "A learned potential's quench, last relaxed in r²SCAN+rVV10 by our DFT code.", "cubic_cell_side_angstrom": 10.487, "positions_angstrom": {"Al": [[4.35, 5.83, 6.35], [8.41, 3.16, 3.56], [7.04, 4.1, 6.32], [7.97, 2.07, 9.6], [5.61, 2.07, 3.07], [7.15, 9.0, 4.1], [8.03, 0.55, 1.85], [1.6, 4.98, 4.76], [2.99, 5.34, 9.89], [8.93, 6.63, 10.44], [5.06, 2.53, 0.52], [0.47, 7.62, 8.19], [3.57, 7.66, 8.57], [4.43, 7.78, 3.29], [4.95, 1.77, 6.37], [1.32, 2.61, 2.87]], "O": [[4.3, 6.55, 9.68], [7.83, 8.77, 7.88], [8.14, 5.22, 7.13], [1.87, 1.07, 3.5], [0.41, 9.32, 8.45], [2.72, 8.08, 3.6], [9.77, 0.46, 1.93], [8.17, 3.23, 5.29], [5.98, 9.12, 10.04], [0.01, 8.96, 3.81], [4.42, 7.48, 7.03], [5.01, 1.15, 1.7], [1.73, 4.17, 9.17], [1.3, 1.06, 9.27], [0.32, 7.23, 6.46], [9.08, 8.3, 0.4], [1.39, 2.68, 1.13], [0.28, 5.9, 4.1], [9.44, 2.81, 10.13], [5.07, 1.85, 4.66], [7.71, 0.66, 0.14], [5.87, 5.24, 5.64], [7.89, 7.41, 4.31], [9.65, 6.56, 8.79], [5.42, 0.17, 7.04], [2.49, 5.67, 1.11], [10.16, 3.0, 3.49], [0.82, 4.13, 6.21], [7.95, 10.18, 5.13], [2.32, 3.89, 3.59], [3.3, 9.36, 8.95], [1.97, 6.93, 8.79], [7.24, 6.16, 0.16], [4.03, 3.91, 10.39], [7.19, 9.63, 2.45], [0.25, 1.03, 6.11], [8.38, 1.28, 8.05], [2.86, 5.98, 5.42], [6.61, 3.11, 10.16], [1.45, 9.05, 1.26], [9.95, 5.57, 0.85], [6.06, 2.91, 7.16], [4.38, 1.63, 9.57], [4.96, 6.13, 3.15], [4.45, 8.25, 1.6], [3.17, 1.89, 6.8], [3.91, 4.74, 7.66], [7.92, 4.7, 2.86], [7.42, 1.92, 2.83], [5.34, 3.56, 2.11], [2.62, 9.65, 6.02], [5.43, 8.72, 4.39]], "Zn": [[3.74, 4.79, 2.39], [10.07, 5.33, 7.16], [0.31, 4.14, 10.47], [5.68, 7.29, 0.28], [5.13, 3.63, 8.71], [1.59, 9.66, 10.0], [2.01, 7.83, 5.43], [2.35, 3.63, 7.39], [10.16, 0.58, 8.02], [5.48, 9.85, 1.31], [9.74, 7.4, 4.79], [7.87, 7.0, 7.57], [2.39, 0.14, 7.74], [6.89, 4.55, 1.14], [2.49, 7.48, 1.46], [1.83, 9.73, 3.09], [10.03, 2.74, 5.65], [9.82, 10.37, 4.87], [0.03, 1.41, 0.46], [7.41, 10.44, 6.96], [2.56, 2.43, 9.98], [9.82, 5.33, 2.65], [4.56, 9.19, 6.05], [7.89, 9.34, 9.75], [6.68, 5.92, 3.95], [2.22, 1.01, 5.33], [5.01, 10.4, 9.02], [10.0, 8.97, 1.88]]}}, "density": {"method": "The volume that VASP's r²SCAN+rVV10 gave after the learned potential's quench.", "known_error": "It was 4% from the measured density (root mean square) in 45 oxide glasses and dense films.", "g_per_cm3": 4.45}, "thermal_conductivity": {"method": "Calculated by the harmonic theory of Allen and Feldman, in r²SCAN+rVV10 without spin, by our plane-wave PAW DFT code. That relaxed the cell's atoms again at its volume, to 0.003 eV/Å, and found its force constants by perturbation theory, at 500 eV and Γ. They were interpolated to 4×4×4 wavevectors, with the long-ranged forces of the Born charges. A mode's diffusivity sums its couplings to the others by the heat flux, and we gave that sum's delta function a Gaussian's standard deviation of 1.2 meV, which is four spacings of the lower half of the modes. The modes have Bose–Einstein statistics, and the structure is frozen at every temperature. Anharmonicity, the long free paths of sound waves, any electrons' heat and a film's interfaces are left out.", "known_error": "It usually reads low, and it failed its check on films. For about 55 bulk oxide glasses at room temperature, it gave a median 0.8 of the measured value, and 0.65 to 1.1 for eight in ten. About a quarter of those were measured as diffusivities, which we multiplied by our own heat capacities. For 19 oxide and nitride films the median was 0.8 too, but that range was 0.5 to 1.6, and it predicted the changes between one laboratory's films no better than assuming none. In–Zn and In–Ga–Zn oxides read 0.45 to 0.75, and no oxide of Hf or Zr could be checked. Other temperatures are nearly unchecked, and the cold values can be much lower still, as Si₃N₄'s was at 100 K.", "at_300_k_w_per_m_k": 0.776, "along_x_y_and_z_at_300_k_w_per_m_k": [0.745, 0.77, 0.813], "by_temperature_w_per_m_k": {"100 K": 0.432, "150 K": 0.569, "200 K": 0.662, "250 K": 0.728, "300 K": 0.776, "400 K": 0.837, "500 K": 0.871, "600 K": 0.892}}, "dielectric_response": {"method": "Perturbation theory in r²SCAN+rVV10 by our DFT code, on a shifted 2×2×2 mesh, with the ions' part from the harmonic modes at Γ. One soft mode can dominate that part in a cell.", "known_error": "These weren't themselves checked against measurements. In 356 oxide cells both constants were a median 2% above those of a method in VASP, whose static constant erred by about 25% against measured oxides. That one was 1.6 to 1.8 times too high for five of nine films with much La or Zr, and only 0.4 to 0.6 of the four highest measured constants, those of Nb₂O₅, SrTa₂O₆, LaLuO₃ and a bismuth borate.", "electronic_dielectric_constant": 3.4, "static_dielectric_constant": 11.6, "mean_born_charges_e": {"Al": 2.66, "O": -1.91, "Zn": 2.03}}, "run_times": ["r²SCAN+rVV10 relaxation, perturbation theory with a field and Allen–Feldman sums in our DFT code (96 atoms): 447 s on 16 vCPUs (AMD EPYC)."]}